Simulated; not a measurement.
{"material": "Au₇In₃ with Pt on 13 of 42 Au sites and Bi on 5 of 18 In sites", "family": "alloyed compounds of solder joints and wire bonds", "design": {"compound": "Au7In3", "pad_additive": "Pt", "pad_percent": 30, "solder_additive": "Bi", "solder_percent": 30}, "formula": "Au29Pt13In13Bi5", "started_from": "a measured structure of the plain compound (Journal of the Less Common Metals, 1975; Crystallography Open Database 1510587)", "space_group_of_that_start": "P-3", "method": "r²SCAN, at 0 K, with the cell and atoms relaxed and without spin–orbit coupling", "check_against_measurements": {"summary": "For plain compounds the change of volume passed its check against diffraction, where differences between two missed by 1.6 percentage points (root mean square, 106 crystals), or 2.1 for those of Fe and Co (19). So did an additive's effect on it in alloys without Fe or Co, missing by 0.8 in 10 series. The heat was compared with calorimetry on 52 crystals, and on 11 additions, whose effects it missed by 3.7 kJ for each mole of atoms, against a bar of 2.5, and the energy above rivals is unchecked.", "properties": {"change of volume": {"bar": "missed, with an error in an additive's effect of 1.01 percentage points in alloys with Fe or Co, the only ones that missed, against a bar of 1 and 1.7 for predicting no change", "least_change_taken_as_resolved": "2.2 percentage points"}, "heat of reaction": {"bar": "missed, with an error in a change of 11 kJ for each mole of atoms, against a bar of 8 and 27 for predicting no change", "least_change_taken_as_resolved": "11.1 kJ/mol of atoms"}}}, "warnings": "The compound is in the lowest of the ordered structures that were tried, which isn't always the one that is known, and it may form only when hot or under pressure. Most measured compounds of Cu, Ni, Fe and Co give out more heat than is calculated, so a positive heat needn't mean that one doesn't form. The rivals are the elements and a list of binary compounds, calculated in the same way, with no solid solutions or ternary compounds. Phonons aren't tested.", "volume_change_on_forming_from_the_solid_elements_percent": -7.29, "heat_of_formation_kJ_per_mole_of_atoms": -17.88, "energy_above_its_rivals_kJ_per_mole_of_atoms": 8.02, "rivals_lowest_mixture_by_shares_of_the_atoms": {"Au": 0.483, "Pt3In2": 0.167, "PtBi2": 0.125, "PtIn2": 0.225}, "largest_move_of_an_atom_on_relaxing_angstrom": 0.69, "largest_strain_of_the_cells_shape_percent": 1.1, "passes_the_test_of_stability": false, "test_of_stability": "On relaxing, no atom moves by over 0.6 Å and the cell's shape strains by at most 12%. The crystal also lies at most 5 kJ for each mole of atoms above its rivals, or, if the compound without additives already lies above its own rivals, at most 5 kJ more than that.", "volume_cubic_angstrom_per_atom": 19.056, "density_g_per_cm3": 15.665, "structure_before_relaxing": {"cell_angstrom": [[8.6344, 0.0, 0.0], [0.0, 12.395, 0.0], [0.0, -6.1975, 10.7344]], "symbols": ["Au", "Au", "Au", "Au", "Au", "Au", "Au", "Au", "Au", "Pt", "Au", "Pt", "Au", "Au", "Au", "Au", "Pt", "Pt", "Pt", "Pt", "Pt", "Pt", "Au", "Pt", "Au", "Au", "Au", "Au", "Au", "Au", "Pt", "Pt", "Au", "Pt", "Au", "Pt", "Au", "Au", "Au", "Au", "Au", "Au", "In", "Bi", "In", "Bi", "In", "In", "In", "In", "Bi", "In", "In", "Bi", "Bi", "In", "In", "In", "In", "In"], "fractional_positions": [[0.0, 0.0, 0.0], [0.5, 0.0, 0.0], [0.175, 0.33333, 0.66667], [0.825, 0.66667, 0.33333], [0.688, 0.33333, 0.66667], [0.312, 0.66667, 0.33333], [0.425, 0.013, 0.233], [0.575, 0.987, 0.767], [0.425, 0.767, 0.78], [0.575, 0.233, 0.22], [0.425, 0.22, 0.987], [0.575, 0.78, 0.013], [0.083, 0.037, 0.244], [0.917, 0.963, 0.756], [0.083, 0.756, 0.793], [0.917, 0.244, 0.207], [0.083, 0.207, 0.963], [0.917, 0.793, 0.037], [0.629, 0.087, 0.445], [0.371, 0.913, 0.555], [0.629, 0.555, 0.642], [0.371, 0.445, 0.358], [0.629, 0.358, 0.913], [0.371, 0.642, 0.087], [0.294, 0.108, 0.471], [0.706, 0.892, 0.529], [0.294, 0.529, 0.637], [0.706, 0.471, 0.363], [0.294, 0.363, 0.892], [0.706, 0.637, 0.108], [0.126, 0.108, 0.686], [0.874, 0.892, 0.314], [0.126, 0.314, 0.422], [0.874, 0.686, 0.578], [0.126, 0.578, 0.892], [0.874, 0.422, 0.108], [0.794, 0.139, 0.704], [0.206, 0.861, 0.296], [0.794, 0.296, 0.435], [0.206, 0.704, 0.565], [0.794, 0.565, 0.861], [0.206, 0.435, 0.139], [0.754, 0.022, 0.186], [0.246, 0.978, 0.814], [0.754, 0.814, 0.836], [0.246, 0.186, 0.164], [0.754, 0.164, 0.978], [0.246, 0.836, 0.022], [0.956, 0.14, 0.498], [0.044, 0.86, 0.502], [0.956, 0.502, 0.642], [0.044, 0.498, 0.358], [0.956, 0.358, 0.86], [0.044, 0.642, 0.14], [0.457, 0.167, 0.694], [0.543, 0.833, 0.306], [0.457, 0.306, 0.473], [0.543, 0.694, 0.527], [0.457, 0.527, 0.833], [0.543, 0.473, 0.167]]}, "structure_after_relaxing": {"cell_angstrom": [[8.6416, 0.0268, -0.0388], [0.0396, 12.2926, -0.09], [-0.0675, -6.2238, 10.8089]], "symbols": ["Au", "Au", "Au", "Au", "Au", "Au", "Au", "Au", "Au", "Pt", "Au", "Pt", "Au", "Au", "Au", "Au", "Pt", "Pt", "Pt", "Pt", "Pt", "Pt", "Au", "Pt", "Au", "Au", "Au", "Au", "Au", "Au", "Pt", "Pt", "Au", "Pt", "Au", "Pt", "Au", "Au", "Au", "Au", "Au", "Au", "In", "Bi", "In", "Bi", "In", "In", "In", "In", "Bi", "In", "In", "Bi", "Bi", "In", "In", "In", "In", "In"], "fractional_positions": [[-0.02133, 0.02439, 0.02514], [0.56143, 0.00443, -0.00654], [0.16268, 0.31041, 0.65825], [0.80383, 0.66076, 0.33976], [0.70239, 0.33316, 0.6557], [0.35574, 0.66902, 0.33442], [0.42414, 0.0172, 0.20329], [0.57784, 0.97086, 0.75387], [0.41322, 0.7636, 0.79602], [0.58705, 0.24121, 0.2149], [0.45141, 0.22599, 0.98172], [0.57823, 0.78244, 0.02258], [0.0816, -0.0023, 0.22915], [0.89764, 0.96216, 0.77318], [0.08228, 0.77179, 0.79973], [0.90978, 0.27771, 0.20864], [0.08503, 0.22237, 0.98321], [0.92669, 0.79854, 0.01635], [0.62824, 0.08679, 0.43313], [0.33473, 0.89427, 0.56724], [0.6235, 0.56178, 0.65911], [0.36621, 0.45901, 0.37079], [0.64462, 0.36528, 0.90808], [0.34719, 0.65074, 0.08663], [0.28676, 0.13027, 0.42997], [0.66153, 0.89111, 0.50602], [0.31084, 0.50108, 0.63528], [0.71659, 0.47302, 0.40331], [0.31036, 0.36246, 0.88615], [0.66784, 0.62046, 0.11226], [0.0909, 0.10541, 0.69751], [0.86482, 0.88477, 0.32679], [0.12786, 0.33081, 0.42241], [0.85862, 0.70198, 0.58446], [0.13521, 0.5606, 0.86687], [0.88234, 0.43906, 0.10992], [0.76806, 0.13726, 0.70281], [0.20296, 0.87321, 0.34673], [0.82824, 0.24354, 0.39881], [0.20299, 0.67727, 0.56259], [0.8006, 0.56048, 0.87856], [0.23439, 0.45395, 0.13273], [0.75353, 0.00266, 0.18931], [0.24645, 0.99761, 0.82102], [0.74481, 0.79281, 0.83133], [0.26257, 0.2107, 0.17522], [0.76695, 0.18144, 0.97438], [0.25268, 0.81949, 0.01652], [0.95961, 0.11508, 0.50182], [0.01396, 0.85874, 0.52302], [0.94437, 0.51109, 0.6355], [0.05, 0.51287, 0.34408], [0.97365, 0.34705, 0.86486], [0.02169, 0.66606, 0.1366], [0.43177, 0.13672, 0.64553], [0.52216, 0.84362, 0.2814], [0.5076, 0.31433, 0.45928], [0.53407, 0.6968, 0.54486], [0.47483, 0.53852, 0.8479], [0.56427, 0.45603, 0.1898]]}, "additives_sites": "One ordered arrangement, the lowest that the learned potential PET-MAD found on relaxing candidates. It also gave the starting volume.", "run_times": ["search of arrangements with the learned potential PET-MAD (60 atoms): 4,069 s on 16 vCPUs (AMD EPYC).", "r²SCAN relaxation of the cell (60 atoms): 4,849 s on 16 vCPUs (AMD EPYC).", "r²SCAN relaxation of the cell (60 atoms): 4,948 s on 60 vCPUs (AMD EPYC).", "r²SCAN bands in the DFT code (60 atoms): 575 s on 60 vCPUs (AMD EPYC)."]}